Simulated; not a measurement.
{"formula": "TiO2", "space_group": "I4_1/amd", "property": "relaxed structure and ground state", "method": {"name": "vdW-DF2", "program": "VASP 6.6.1", "in_general": "The crystal is relaxed with density functional theory in VASP, a plane-wave PAW code, using vdW-DF2, a nonlocal van der Waals functional, with spin. DFT starts from a learned potential's guess (PET-MAD or PET-OMat) where that lies near the starting structure, and from the starting structure too where the guess goes far. A few collinear magnetic orders are tried wherever a moment survives, and the relaxation keeps the starting symmetry unless such an order lowers it. All this is at 0 K, for perfectly ordered crystals, without zero-point energy, spin–orbit coupling or a Hubbard U. VASP gives the energies, forces and stresses, and our own optimiser moves the atoms and the cell, with the stress corrected for the finite cutoff."}, "values": {"volume_Å3_per_atom": 12.12, "density_g_per_cm3": 3.65, "formation_energy_eV_per_atom": -3.371, "band_gap_eV": 2.01, "least_direct_gap_eV": 2.32, "magnetic_order": "none"}, "structure": {"origin_choice": 2, "cell": {"a": 3.845, "c": 9.837}, "sites": [["Ti", "4a", 0, 0.75, 0.125], ["O", "8e", 0, 0.25, 0.0816]], "relaxed_in": "vdW-DF2", "starting_structure": "a measured one from the Crystallography Open Database", "before_relaxation": {"space_group": "I4_1/amd", "origin_choice": 2, "cell": {"a": 3.785, "c": 9.52}, "sites": [["Ti", "4a", 0, 0.75, 0.125], ["O", "8e", 0, 0.25, 0.0852]]}}, "measured": ["Measured at 298 K: a = 3.785 Å and c = 9.520 Å (Rezaee et al., CrystEngComm, 2011; COD 7206075). The relaxed volume is 6.6% larger. In the measured cell, the relaxed fractional coordinates put every atom within 0.04 Å of its measured place."], "notes_on_the_results": {"notes": ["Relaxed TiO₂: space group I4_1/amd, 6 atoms in the primitive cell, 12.12 Å³ per atom, 3.65 g/cm³", "Neighbours: Ti has 6 O (4 at 1.97 and 2 at 2.03 Å). O has 3 Ti (2 at 1.97 and 1 at 2.03 Å). The shortest Ti–Ti distance is 3.12 Å.", "Formation energy: −3.371 eV per atom, from hcp Ti (space group P6_3/mmc) and O₂ molecules.", "Magnetism: no moments survive from a start with parallel spins.", "Band gap (vdW-DF2): 2.01 eV, indirect, from a point near k = (0.43, 0.43, 0) to Γ. The least direct gap is 2.32 eV, at a point near k = (0, 0, 0.56). Here k is in the reciprocal axes of the conventional cell."]}, "run_times": {"this_calculation": ["VASP, vdW-DF2 single point, 2 runs (6 atoms): 38 s (75 k-points, spin-polarised, light settings) and 43 s (256 k-points) on 16 vCPUs (AMD EPYC).", "The learned potential PET-OMat, finite-difference Hessian to precondition DFT's relaxation (6 atoms): 10 s on 4 vCPUs (Intel Xeon).", "VASP, vdW-DF2 relaxation (6 atoms, 75 k-points, 3 steps): 53 s on 16 vCPUs (AMD EPYC).", "VASP, vdW-DF2 single point with band energies (6 atoms, 147 k-points, bands at 116 k-points): 60 s on 16 vCPUs (Intel Xeon).", "Together these used 52 vCPU-minutes."]}}